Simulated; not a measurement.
{"formula": "Y3CuSn3", "space_group": "C2/m", "property": "relaxed structure and formation energy", "method": {"name": "r²SCAN", "program": "dft", "known_error": "On alloys and other crystals with few anions or none in our tests, it missed measured formation enthalpies by 0.05 eV per atom and volumes by 1.5% on average. Its competing phases and elements may have used any of our builds. Put on one zero, their energies agreed within 0.13 meV per atom in nine of ten, but about one magnetic run in fifty ended in another state."}, "notes": ["A learned potential took the relaxation's first steps, and DFT finished it. No distortion of lower symmetry was looked for, except any that an order of spins or orbitals brings, so the crystal may be unstable against one.", "The values with spin–orbit coupling rest on a further run, with no atom moved. All the others leave it out.", "The hull is built from a list of measured and predicted phases of these elements, in the same method. Most of those were relaxed by a learned potential and then loosely by DFT, which in a few left the potential's cell as it was.", "In our tests the cohesive energies of 22 transition metals missed by 0.4 eV per atom on average, and a compound carries its elements' errors in proportion.", "The states at the Fermi level are averaged over about 0.1 eV.", "A label such as Y1 counts that element's sites, in the structure's order.", "The formation energy is relative to hcp Y (ferromagnetic in r²SCAN, unlike the real metal; the moments lower that metal by about 40 meV per Y atom), fcc Cu and grey Sn.", "Our list of phases has no other structure of this formula, so none was compared.", "r²SCAN puts grey tin, the reference for Sn, about 0.1 eV per atom too far below white tin, the metal (against the real difference in Mehl et al., arXiv:2010.07168). So a metal's formation energy can be about 0.1 eV too high for each Sn atom, as our fit to measured intermetallics also finds, with a wide scatter. That changes its energy above the hull only where elemental Sn is a competing phase."], "values": {"formation_energy_eV_per_atom": -0.738, "energy_above_hull_meV_per_atom": 41, "cohesive_energy_eV_per_atom": 4.46, "band_gap_eV": 0.0, "states_at_fermi_level_per_eV_per_atom": 0.44, "unenhanced_sommerfeld_coefficient_mJ_per_K2_per_mol_of_atoms": 1.03, "density_g_per_cm3": 6.54, "volume_Å3_per_atom": 24.9, "magnetic_order": "none", "formation_energy_with_spin_orbit_eV_per_atom": -0.74, "band_gap_with_spin_orbit_eV": 0.0, "states_at_fermi_level_with_spin_orbit_per_eV_per_atom": 0.44, "dimensions_of_bonding": 3, "is_polar": false, "nearest_neighbours_Å": {"Cu–Sn": 2.61, "Sn–Sn": 2.98, "Y–Sn": 3.04}, "neighbours": {"Y1": "7 Sn at 3.11 to 3.41 Å, 4 Cu (2 at 3.16, 1 at 3.37 and 1 at 3.49 Å) and 2 Y at 3.71 and 3.78 Å", "Y2": "7 Sn at 3.04 to 3.39 Å and 2 Y at 3.67 and 3.68 Å", "Y3": "6 Sn at 3.12 to 3.30 Å, 2 Cu at 3.29 Å and 2 Y at 3.67 and 3.78 Å", "Cu": "4 Sn (2 at 2.61, 1 at 2.65 and 1 at 2.78 Å) and 6 Y at 3.16 to 3.49 Å", "Sn1": "3 Cu (2 at 2.61 and 1 at 2.78 Å), 1 Sn at 3.10 Å and 6 Y at 3.13 to 3.41 Å", "Sn2": "2 Sn at 2.98 and 3.04 Å and 7 Y at 3.04 to 3.39 Å", "Sn3": "1 Cu at 2.65 Å, 1 Sn at 2.98 Å and 7 Y at 3.11 to 3.30 Å"}, "shortest_distances_of_other_pairs_Å": {"Cu–Cu": 3.84}, "lowest_mixture_of_other_formulas": [{"formula": "YSn", "space_group": "Cmcm", "share_of_atoms": 0.571, "formation_energy_eV_per_atom": -0.853, "structure_is_by_analogy": true}, {"formula": "YCuSn", "space_group": "F-43m", "share_of_atoms": 0.429, "formation_energy_eV_per_atom": -0.681, "structure_is_from": "our own calculations"}], "energy_above_that_mixture_meV_per_atom": 41}, "structure": {"cell": {"a": 11.203, "b": 4.461, "c": 14.808, "beta": 109.61}, "sites": [["Y", "4i", 0.0305, 0, 0.3842], ["Y", "4i", 0.0964, 0, 0.9211], ["Y", "4i", 0.2393, 0, 0.2298], ["Cu", "4i", 0.2675, 0, 0.6091], ["Sn", "4i", 0.3536, 0, 0.4536], ["Sn", "4i", 0.3693, 0, 0.9235], ["Sn", "4i", 0.4743, 0, 0.7633]], "relaxed_in": "r²SCAN", "before_relaxation": {"source": "a calculated one from the Alexandria database", "space_group": "C2/m", "cell": {"a": 11.245, "b": 4.48, "c": 14.852, "beta": 109.45}, "sites": [["Y", "4i", 0.0288, 0, 0.3835], ["Y", "4i", 0.0963, 0, 0.9207], ["Y", "4i", 0.2385, 0, 0.2301], ["Cu", "4i", 0.2677, 0, 0.6108], ["Sn", "4i", 0.3534, 0, 0.4541], ["Sn", "4i", 0.3696, 0, 0.9239], ["Sn", "4i", 0.4767, 0, 0.7642]]}}, "notes_on_the_results": {"notes": ["The relaxed crystal is itself among the listed phases, one from Alexandria.", "No lower state came from starting with parallel or opposed spins."]}, "run_times": {"relaxation_and_ground_state": ["The learned potential PET-MAD, first guess at the structure, which DFT may not use (14 atoms): 17 s on 4 vCPUs (AMD EPYC).", "r²SCAN single point (14 atoms, 36 k-points, spin-polarised): 37 s on 4 vCPUs (AMD EPYC).", "r²SCAN single point, 11 runs: from 8 s (14 atoms, 120 k-points, light settings) to 49 s (28 atoms, 60 k-points, spin-polarised, light settings) on 16 vCPUs (AMD EPYC), summing to 3.8 min.", "r²SCAN relaxation (14 atoms, 120 k-points, 6 steps): 23 s on 16 vCPUs (AMD EPYC).", "r²SCAN single point with band energies (14 atoms, 144 k-points, bands at 232 k-points): 32 s on 16 vCPUs (AMD EPYC).", "r²SCAN single point with density of states (14 atoms, 100 k-points, 800-point k-mesh for the density of states): 54 s on 16 vCPUs (Intel Xeon).", "r²SCAN+SOC single point with density of states (14 atoms, 100 k-points, 800-point k-mesh for the density of states): 1.7 min on 16 vCPUs (AMD EPYC).", "Together these used 2.0 vCPU-hours."]}}